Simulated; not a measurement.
{"formula": "Ba6RhAu2", "space_group": "Pnnm", "property": "plasma frequency and Fermi velocity", "method": {"name": "r²SCAN", "program": "The DFT code and BoltzTraP2 26.3.1", "known_error": "In our tests on 28 metals, its plasma frequencies missed the measured ones by 13% in the median and were mostly too high, most of all in the magnets Fe and FeSn, at 1.7 and 2.6 times the measured."}, "notes": ["BoltzTraP2 interpolated the bands from 135 irreducible k-points. The sums over the Fermi surface are at 300 K, without spin–orbit coupling. The plasma frequency is Drude's, unscreened. All electrons are taken to have one mean free path λ, which isn't calculated. Correlations that make electrons heavier are left out."], "structure": {"cell": {"a": 7.656, "b": 8.072, "c": 13.633}, "sites": [["Ba", "4g", 0.2205, 0.3168, 0], ["Ba", "8h", 0.2304, 0.8419, 0.1586], ["Rh", "2a", 0, 0, 0], ["Au", "4f", 0, 0.5, 0.1772]], "relaxed_in": "r²SCAN", "starting_structure": "a calculated one from the Alexandria database"}, "values": {"plasma_frequency_eV": 1.78, "rms_fermi_velocity_1e5_m_per_s": 3.19, "resistivity_times_mean_free_path_1e-16_ohm_m2": 54.1, "lowest_plasma_frequency_eV": 1.71, "highest_plasma_frequency_eV": 1.88, "resistivity_times_mean_free_path_along_best_axis_1e-16_ohm_m2": 47.9, "resistivity_times_mean_free_path_along_worst_axis_1e-16_ohm_m2": 65.5}, "ground_state": {"method": "r²SCAN", "program": "dft", "energy_above_hull_meV_per_atom": 0, "magnetic_order": "none"}, "notes_on_the_results": {"notes": ["The plasma frequency is 1.88 eV along c, 1.74 along a and 1.71 along b, with a root mean square of 1.78. On their own k-mesh, these sums have 0.55 states per eV and atom at the Fermi level.", "The resistivity times λ is 47.9 × 10⁻¹⁶ Ω m² along a, 51.8 along c and 65.5 along b, with a harmonic mean of 54.1."]}, "run_times": {"this_property": ["r²SCAN single point with band energies, 5 runs (18 atoms, 75 k-points): from 28 s (bands at 24 k-points) to 3.7 min (bands at 320 k-points) on 16 vCPUs (Intel Xeon), summing to 9.3 min.", "BoltzTraP2, band interpolation and Boltzmann transport, 3 runs (18 atoms, 10 bands): from 2 s (24 irreducible k-points) to 2 s (135 irreducible k-points) on 4 vCPUs (AMD EPYC), summing to 6 s.", "Together these used 2.5 vCPU-hours."]}}